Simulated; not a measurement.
{"formula": "C6H4CdNO5P", "space_group": "P2_1/c", "property": "Bader charges", "method": {"name": "r²SCAN+rVV10, with Bader's analysis of the density", "program": "our DFT code", "known_error": "In our tests on over 100 crystals, our DFT code's and VASP's mean charges of an element differed by 0.01 e in the median, and by about 0.3 e at most, in perchlorates, where our DFT code's match a calculation with all the electrons."}, "notes": ["Sites are numbered by element in the order of the structure's list, and are given only where an element's atoms differ by 0.05 e or more.", "A Bader charge is not an oxidation state: in a salt it's usually smaller, and in an alloy it also counts how the atoms share the space.", "Our own script averages the atoms' charges, and gives any maximum of the density on a bond between two like atoms of a non-metal or metalloid to those atoms.", "The remaining notes are on the crystal's structure and ground state.", "The gap in r²SCAN+rVV10 is typically 20 to 30% too narrow, by our tests."], "structure": {"cell": {"a": 9.277, "b": 8.74, "c": 9.828, "beta": 102.84}, "sites": [["N", "4e", 0.1895, 0.2374, 0.4534], ["H", "4e", 0.2351, 0.5482, 0.1753], ["H", "4e", 0.2737, 0.0756, 0.0715], ["H", "4e", 0.3704, -0.0086, 0.2883], ["H", "4e", 0.4682, 0.6154, 0.4626], ["Cd", "4e", 0.045, 0.7091, 0.5197], ["C", "4e", 0.2132, 0.1179, 0.3759], ["C", "4e", 0.3012, 0.17, 0.0106], ["C", "4e", 0.3533, 0.0889, 0.3511], ["C", "4e", 0.3813, 0.678, 0.1232], ["C", "4e", 0.4423, 0.1909, 0.9902], ["C", "4e", 0.4681, 0.1885, 0.4061], ["P", "4e", 0.0555, 0.5034, 0.7982], ["O", "4e", 0.0407, 0.0143, 0.1404], ["O", "4e", 0.0752, 0.5598, 0.1493], ["O", "4e", 0.0984, 0.6661, 0.8418], ["O", "4e", 0.2997, 0.7091, 0.6011], ["O", "4e", 0.3471, 0.5477, 0.1719]], "relaxed_in": "r²SCAN+rVV10", "starting_structure": "a measured one from the Crystallography Open Database"}, "values": {"mean_charges_e": {"N": -1.32, "H": 0.25, "Cd": 1.42, "C": 0.37, "P": 3.71, "O": -1.4}, "charges_of_unlike_sites_e": {"H1": 0.68, "H2": 0.11, "H3": 0.11, "H4": 0.11, "C1": -0.01, "C2": 0.54, "C3": -0.02, "C4": 1.7, "C5": -0.01, "C6": -0.02, "O1": -1.5, "O2": -1.52, "O3": -1.51, "O4": -1.24, "O5": -1.24}, "mean_basin_volumes_Å3": {"N": 13.8, "H": 4.6, "Cd": 14.7, "C": 9.8, "P": 3.3, "O": 16.4}}, "ground_state": {"method": "r²SCAN+rVV10", "program": "our DFT code", "energy_above_hull_meV_per_atom": 209, "magnetic_order": "none"}, "run_times": {"this_property": ["Our DFT code, r²SCAN+rVV10 single point with Bader charges (72 atoms, 60 k-points): 58 s on 16 vCPUs (AMD EPYC)."]}}